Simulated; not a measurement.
{"formula": "Li3BO3", "space_group": "P2_1/c", "property": "point defect", "of": {"defect": "Mg on Li's site", "site": ["Li", "4e", 0.4076, 0.5729, 0.8671]}, "method": {"name": "HSE06 supercell at one k-point, with the atoms held where r²SCAN left them after a search in PBEsol, and corrected for its size", "program": "VASP 6.6.1, with our DFT code for the band gap and the permittivities, and pydefect 0.10.1 for the correction"}, "notes": ["This Mg has its usual valence at a charge of +1, so at −1 the last electrons may be trapped on the host's atoms beside it, or lie in its own 3s shell. Only the nearest neighbours are listed, so longer bonds may be left out.", "The remaining notes are on the crystal's structure and ground state.", "The gap in r²SCAN is typically 20 to 30% too narrow, by our tests."], "caution": "Some of these results are doubtful; see the notes after them.", "values": {"host_band_gap_eV": 7.27, "stable_charges": null, "transition_levels": [{"charges": "+1/-1", "above_valence_band_eV": null, "below_conduction_band_eV": null}]}, "structure": {"cell": {"a": 3.24, "b": 9.143, "c": 8.272, "beta": 101}, "sites": [["Li", "4e", 0.0087, 0.2324, 0.4826], ["Li", "4e", 0.2239, 0.0231, 0.8879], ["Li", "4e", 0.4076, 0.5729, 0.8671], ["B", "4e", 0.302, 0.1861, 0.2458], ["O", "4e", 0.1363, 0.1736, 0.7215], ["O", "4e", 0.2725, 0.0935, 0.1118], ["O", "4e", 0.4728, 0.1375, 0.4015]], "relaxed_in": "r²SCAN", "starting_structure": "a measured one from the Crystallography Open Database"}, "ground_state": {"method": "r²SCAN", "program": "our DFT code", "energy_above_hull_meV_per_atom": 0, "magnetic_order": "none"}, "notes_on_the_results": {"notes": ["Charges from +1 to −1 were calculated, in a supercell of 112 atoms whose images lie 9.5 Å apart. There, at one mean-value k-point, away from Γ, VASP relaxed 13 defect structures with PBEsol, and then, with r²SCAN, the best at each charge that the defect held. A relaxation stops, often at its first step in the second functional, once it is predicted to gain under 4 meV more in the first or 8 meV in the second, and that gain is counted. One that runs out of steps may have up to 50 meV left. The size correction (after Kumagai and Oba) uses a static permittivity of 5.3 to 8.5 by axis. Of three sites it is on the one that is lowest at a charge of +1, by 0.17 and 0.27 eV in PBEsol. Its other charges were started only there, and on another site its levels may differ.", "VASP then ran HSE06 on three of the defect's structures and on the perfect cell, with the atoms held. Those are the states that were stable in r²SCAN or might become so, and the hybrid hasn't tested any other charge. The valence-band top is the perfect cell's highest level, moved by r²SCAN's step from its k-point to the true top, and the gap of 7.3 eV is HSE06's by our DFT code.", "The study in r²SCAN has these doubts. At a charge of −1, but for the move of the conduction-band bottom to HSE06's, electrons are bound hardly more deeply than in the perfect crystal, if at all, and may lie on the host. So that charge isn't counted. Whether a charge more negative than +1 is stable isn't known, since that turns on an energy that this method can't give. The hybrid ran only on its structures, so a level beside a charge of −1 isn't settled here either.", "As the Fermi level rises through the gap, the defect's charge seems to go from +1 to −1. (+1/−1) isn't settled, and came out 5.85 eV above the valence-band top and 1.42 eV below the conduction-band bottom. It takes more than one electron at once (negative U), and there the charge 0 lies 0.34 eV higher.", "Counting from the valence-band top, the study from r²SCAN's energies, in the same gap, has (+1/−1) at 5.84 eV. Not all of that study's levels are settled.", "At a charge of +1, it has 5 O at 1.97 to 2.31 Å, where Li had 4 O at 1.95 to 2.00 Å. At a charge of −1, it has 4 O at 1.91 to 2.01 Å, where Li had 4 O at 1.95 to 2.00 Å.", "HSE06 often makes so wide a gap too narrow, by a few tenths of an eV or, in the widest, by over 2 eV, so levels may lie further from one edge or both than is given, and one just inside the true gap may be missed."], "on_the_method": {"known_error": "Twenty donors' levels were 0.13 eV from measured ones on average, but the eight deeper than 0.1 eV were 0.3 off and the worst 1.2."}}, "run_times": {"this_property": ["Our DFT code, r²SCAN single point (28 atoms, 48 k-points): 10 s on 4 vCPUs (AMD EPYC).", "Our DFT code, HSE06 single point (28 atoms, 20 k-points): 38 s on 16 vCPUs (AMD EPYC).", "Our DFT code, r²SCAN single point with band energies (28 atoms, 108 k-points, bands at 4 k-points): 7 s on 16 vCPUs (AMD EPYC).", "Our DFT code, r²SCAN DFPT Γ-point phonons, permittivity and Born charges with their ground state (28 atoms, 48 k-points, further k-points of its own for the field's response): 37 s on 16 vCPUs (AMD EPYC).", "pydefect, finite-size charge corrections, 14 runs: 2 to 3 s each on 4 vCPUs, summing to 32 s.", "Its runs, timed or not, include those on the perfect crystal, and the semilocal search for the defect's structures."]}}